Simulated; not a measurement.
{"series": "Loss of PH3 from MCl3(PH3) as a neutral molecule, in the gas", "what_changes": "the central atom, M", "about": "These values are gathered from the members' own records, and the series may have further members that aren't given here. A pair of members is compared in the methods that have both. The methods disagree on it if two put it in opposite orders, each by more than any stated margin, and it's otherwise too close to tell if one is within that margin. Signs are counted likewise. A percentage is null where the mean size is within the margin. Agreement between methods doesn't show that they're right.", "quantities": [{"quantity": "the reaction's enthalpy at 298 K, in kJ/mol", "methods_and_checks": ["Single points, in Gaussian bases, on PBE0-D3(BJ) structures, with shared vibrational and spin–orbit terms. CCSD(T) is in a triple-zeta basis, with MP2's correction to quadruple zeta. A member may never have been made. The check that follows covers only the members that are marked as within it. On 25 measured binding enthalpies of neutral ligands (mostly CO on transition metals, and amines and ethers on group 13), ωB97M-V is off by a mean of 13 kJ/mol (12%), and misses the marks that were set beforehand."], "members": [{"member": "ScCl3(PH3)", "ωB97M-V": 85.1, "PBE0-D3(BJ)": 92.1, "r²SCAN-D4": 88.9, "ωB97M(2)": 91.4, "CCSD(T)": 93.1}, {"member": "YCl3(PH3)", "ωB97M-V": 78.9, "PBE0-D3(BJ)": 84.6, "r²SCAN-D4": 81.7, "ωB97M(2)": 83.0, "CCSD(T)": 83.1}, {"member": "LaCl3(PH3)", "ωB97M-V": 62.2, "PBE0-D3(BJ)": 66.5, "r²SCAN-D4": 61.9, "ωB97M(2)": 66.2, "CCSD(T)": 65.9}, {"member": "BCl3(PH3)", "note": "It's within the check.", "ωB97M-V": 19.5, "PBE0-D3(BJ)": 35.3, "r²SCAN-D4": 26.5, "ωB97M(2)": 21.3, "CCSD(T)": 21.6}, {"member": "AlCl3(PH3)", "note": "It's within the check.", "ωB97M-V": 73.1, "PBE0-D3(BJ)": 85.6, "r²SCAN-D4": 80.3, "ωB97M(2)": 74.9, "CCSD(T)": 73.8}, {"member": "GaCl3(PH3)", "note": "It's within the check.", "ωB97M-V": 62.4, "PBE0-D3(BJ)": 71.7, "r²SCAN-D4": 69.7, "ωB97M(2)": 65.5, "CCSD(T)": 64.1}, {"member": "InCl3(PH3)", "note": "It's within the check.", "ωB97M-V": 65.1, "PBE0-D3(BJ)": 70.9, "r²SCAN-D4": 69.5, "ωB97M(2)": 68.2, "CCSD(T)": 65.7}, {"member": "SbCl3(PH3)", "note": "In the lowest form found, PH3 is only loosely held, over 1.3 times the sum of the covalent radii from the centre.", "ωB97M-V": 14.3, "PBE0-D3(BJ)": 19.3, "r²SCAN-D4": 15.1, "ωB97M(2)": 13.4, "CCSD(T)": 13.0}], "agreement": {"margin": 4.0, "all methods": {"on_each_member's_sign": {"agree": 8, "disagree": 0}, "on_each_pair's_order": {"agree": 24, "disagree": 0, "too_close_to_tell": 4}}, "PBE0-D3(BJ) against ωB97M-V": {"on_each_member's_sign": {"agree": 8, "disagree": 0}, "on_each_pair's_order": {"agree": 24, "disagree": 0, "too_close_to_tell": 4}, "mean_difference": 8.18, "mean_absolute_difference_as_percent_of_the_mean_size": 14.2, "mean_absolute_difference_in_changes_between_members_as_percent_of_their_mean_size": 15.7}, "r²SCAN-D4 against ωB97M-V": {"on_each_member's_sign": {"agree": 8, "disagree": 0}, "on_each_pair's_order": {"agree": 24, "disagree": 0, "too_close_to_tell": 4}, "mean_difference": 4.13, "mean_absolute_difference_as_percent_of_the_mean_size": 7.3, "mean_absolute_difference_in_changes_between_members_as_percent_of_their_mean_size": 11.9}, "ωB97M(2) against ωB97M-V": {"on_each_member's_sign": {"agree": 8, "disagree": 0}, "on_each_pair's_order": {"agree": 25, "disagree": 0, "too_close_to_tell": 3}, "mean_difference": 2.91, "mean_absolute_difference_as_percent_of_the_mean_size": 5.4, "mean_absolute_difference_in_changes_between_members_as_percent_of_their_mean_size": 8.3}, "CCSD(T) against ωB97M-V": {"on_each_member's_sign": {"agree": 8, "disagree": 0}, "on_each_pair's_order": {"agree": 25, "disagree": 0, "too_close_to_tell": 3}, "mean_difference": 2.46, "mean_absolute_difference_as_percent_of_the_mean_size": 4.8, "mean_absolute_difference_in_changes_between_members_as_percent_of_their_mean_size": 11.2}}}, {"quantity": "the length of the bond that breaks, in Å", "methods_and_checks": ["Relaxed in PBE0-D3(BJ), in the DFT code. On 33 measured gas-phase bond lengths, PBE0-D3(BJ) is off by a mean of 0.009 Å (0.5%), and passes the marks that were set beforehand."], "members": [{"member": "ScCl3(PH3)", "PBE0-D3(BJ)": 2.719}, {"member": "YCl3(PH3)", "PBE0-D3(BJ)": 2.903}, {"member": "LaCl3(PH3)", "PBE0-D3(BJ)": 3.083}, {"member": "BCl3(PH3)", "PBE0-D3(BJ)": 1.991}, {"member": "AlCl3(PH3)", "PBE0-D3(BJ)": 2.474}, {"member": "GaCl3(PH3)", "PBE0-D3(BJ)": 2.48}, {"member": "InCl3(PH3)", "PBE0-D3(BJ)": 2.703}]}]}